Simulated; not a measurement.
{"formula": "Ge2TeSe", "space_group": "R3m", "property": "point defect", "of": {"defect": "Ga on Ge's site", "site": ["Ge", "3a", 0, 0, 0.17]}, "method": {"name": "HSE06 supercell at one k-point, with the atoms held where r²SCAN+rVV10 left them after a search in PBEsol, and corrected for its size", "program": "VASP 6.6.1, with our DFT code for the band gap and the permittivities, and pydefect 0.10.1 for the correction", "known_error": "Twenty donors' levels were 0.13 eV from measured ones on average, but the eight deeper than 0.1 eV were 0.3 off and the worst 1.2."}, "notes": ["Only the nearest neighbours are listed, so longer bonds may be left out.", "A shallow level's depth isn't the hybrid's own, since the model takes its mass and permittivity from the study in r²SCAN.", "The remaining notes are on the crystal's structure and ground state.", "With spin–orbit coupling a gap in r²SCAN+rVV10 is usually too narrow, so it needn't be nearer the real one than the gap without."], "caution": "Some of these results are doubtful; see the notes after them.", "structure": {"cell": {"a": 3.941, "c": 23.933}, "sites": [["Ge", "3a", 0, 0, 0], ["Ge", "3a", 0, 0, 0.17], ["Te", "3a", 0, 0, 0.5681], ["Se", "3a", 0, 0, 0.3864]], "relaxed_in": "r²SCAN+rVV10", "starting_structure": "a calculated one from the Alexandria database"}, "values": {"host_band_gap_eV": 0.45, "stable_charges": [0, -1], "transition_levels": [{"charges": "0/-1", "above_valence_band_eV": 0.01, "below_conduction_band_eV": 0.44, "kind": "shallow acceptor"}]}, "ground_state": {"method": "r²SCAN+rVV10", "program": "our DFT code", "energy_above_hull_meV_per_atom": 85, "magnetic_order": "none"}, "notes_on_the_results": {"notes": ["Charges from +1 to −1 were calculated, in a supercell of 48 atoms whose images lie 11.4 Å apart. There, at one mean-value k-point, away from Γ, VASP relaxed nine defect structures with PBEsol, and then, with r²SCAN+rVV10, the best at each charge that the defect held. A relaxation stops, often at its first step in the second functional, once it is predicted to gain under 4 meV more in the first or 8 meV in the second, and that gain is counted. One that runs out of steps may have up to 50 meV left. The size correction (after Kumagai and Oba) uses a static permittivity of 16 to 26 by axis. Of two sites it is on the one that is lowest at a charge of −1, by 0.02 eV in PBEsol. Its other charges were started only there, and on another site its levels may differ.", "VASP then ran HSE06 on two of the defect's structures and on the perfect cell, with the atoms held. Those are the states that were stable in r²SCAN or might become so, and the hybrid hasn't tested any other charge. The valence-band top is the perfect cell's highest level, moved by r²SCAN's step from its k-point to the true top, and the gap of 0.5 eV is HSE06's by our DFT code. These values leave out spin–orbit coupling, which narrows the ground state's gap by 0.14 eV.", "As the Fermi level rises through the gap, the defect's charge goes from 0 to −1. (0/−1) is shallow: no deeper state of its hole was found, and a hydrogen-like model with a calculated band mass of 0.4 free-electron masses binds it by roughly 0.011 eV. No positive state was found to be stable in the gap.", "Counting from the valence-band top, the study from r²SCAN+rVV10's energies, in the same gap, has (0/−1) shallow, about 0.011 eV from the valence-band top by a hydrogen-like model.", "At a charge of −1, it has 3 Te at 2.94 to 3.01 Å and 3 Se at 3.27 to 3.43 Å, where Ge had 3 Te at 2.75 Å and 1 Se at 3.61 Å, and lies 0.4 Å off the site.", "The remaining notes are on the crystal's structure and ground state.", "Another structure of this formula, one from the Materials Project in space group R-3m, whose strongest bonds, judged by their lengths, form a three-dimensional network, lies 11 meV per atom below the crystal.", "In r²SCAN+rVV10, a gap as narrow as this crystal's is often half the real one, or less."]}, "run_times": {"this_property": ["Our DFT code, r²SCAN single point, 2 runs (4 atoms): 5 s (100 k-points) and 7 s (432 k-points) on 4 vCPUs (AMD EPYC).", "Our DFT code, r²SCAN single point with band energies, 6 runs (4 atoms, 256 k-points): from 6 s (bands at 23 k-points) to 10 s (bands at 152 k-points) on 4 vCPUs (AMD EPYC), summing to 45 s.", "Our DFT code, HSE06 single point with band energies (4 atoms, 196 k-points, bands at 6 k-points): 80 s on 16 vCPUs (AMD EPYC).", "Our DFT code, r²SCAN DFPT Γ-point phonons, permittivity and Born charges with their ground state (4 atoms, 256 k-points, 864-point k-mesh for the density and further k-points of its own for the field's response): 37 s on 16 vCPUs (AMD EPYC).", "pydefect, finite-size charge corrections, 10 runs: 2 to 3 s each on 4 vCPUs (AMD EPYC), summing to 26 s.", "Its runs, timed or not, include those on the perfect crystal, and the semilocal search for the defect's structures."]}}